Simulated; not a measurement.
{"formula": "AgCdInS3", "space_group": "Cm", "property": "large polarons", "method": {"name": "r²SCAN+rVV10, by Fröhlich's model and Feynman's solution of it, from the band masses, the Born charges and the vibrations at Γ, with the response to a field in r²SCAN", "program": "dft", "known_error": "In our tests on six simple semiconductors and halides, the electrons' coupling lay within 20% of the value that follows from measurements in five (listed by Devreese, arXiv:cond-mat/0004497) and was half of it in CuCl (whose measured phonon we took from memory), and holes, edges of d or f bands and compounds of Pb, Bi or Po weren't tested."}, "notes": ["Spin–orbit coupling is left out. Where an edge is made of the levels of In, other than s levels, it can change that carrier's mass severalfold, and the other values change with the mass.", "Masses are in electron masses, at the polar phonons' energy from each band edge, and α is the Fröhlich coupling. The model leaves out short-range forces, which can trap a carrier whatever its α.", "Here k is in the reciprocal vectors of the cell that is given.", "The remaining notes are on the crystal's structure and ground state.", "r²SCAN+rVV10 puts Cu's and Ag's filled d levels too high, so such a compound's gap is typically 0.6 to 1.1 eV too narrow, and can close."], "caution": "Some of these results are doubtful; see the notes after them.", "structure": {"cell": {"a": 13.647, "b": 4.076, "c": 5.87, "beta": 115.59}, "sites": [["Ag", "2a", 0, 0, 0], ["Cd", "2a", 0.3358, 0, 0.3373], ["In", "2a", 0.6627, 0, 0.6511], ["S", "2a", 0.167, 0, 0.9073], ["S", "2a", 0.5004, 0, 0.2547], ["S", "2a", 0.829, 0, 0.5848]], "relaxed_in": "r²SCAN+rVV10", "starting_structure": "a calculated one, made by putting other elements into a structure from the Materials Project or the Crystallography Open Database and relaxing it with the learned potential PET-OMat"}, "values": {"electron_frohlich_coupling": 0.387, "electron_polaron_binding_meV": 13, "electron_polaron_mass_m_e": 0.14, "hole_frohlich_coupling": 1.34, "hole_polaron_binding_meV": 46, "hole_polaron_mass_m_e": null, "mean_longitudinal_polar_phonon_meV": 33}, "ground_state": {"method": "r²SCAN+rVV10", "program": "dft", "energy_above_hull_meV_per_atom": 20, "magnetic_order": "none"}, "notes_on_the_results": {"notes": ["ε∞ is 6.39 and ε₀ is 9.63, and 1/ε∞ − 1/ε₀, as a mean over directions, is 0.0525. The longitudinal polar modes that screen most lie between 28 and 43 meV.", "Electrons, at Γ: the conductivity mass is 0.13, and α uses ⟨√m⟩² = 0.13. Summed over the polar modes, α is 0.39, and with a mean phonon of 33 meV the length √(ħ/2mω) is 29.7 Å. The polaron is bound by 13.0 meV, and its mass is 0.14.", "Holes, at the zone-boundary point k = (1, 0, 0): the conductivity mass is 0.85, and α uses ⟨√m⟩² = 1.6. Summed over the polar modes, α is 1.34, and with a mean phonon of 34 meV the length √(ħ/2mω) is 8.3 Å. The polaron is bound by 46.1 meV, and its mass is 1.3. With the band's anisotropy, the coupling adds to the polaron's mass, to first order, as α = 2.18 would in a round band. By direction and band, the masses run from about 0.38 to 54 or more, so one mass stands for them only roughly. The band is no ellipsoid, and by a rough estimate its warping could change the polaron's mass by over a fifth. So the polaron's mass counts as no value. At Γ the valence bands are within 0.03 eV of this edge, which a parabola with that conductivity mass wouldn't be, so the holes' values are rough.", "Each band within 0.12 eV of an edge is calculated out to 0.4 Å⁻¹ from it, and interpolated smoothly between the calculated directions. The conductivity mass is from the carriers' mean squared speed in those bands, by Boltzmann's weights. Their kT is set to two fifths of the phonons' energy, so that a parabolic band's current would be carried at that energy.", "For the coupling and the range of masses, a band is taken as a parabola in each direction, which understates α and the polaron's mass where it flattens further out. Where it doesn't reach the phonons' energy, the parabola is fitted where it comes nearest to that, and is rough. In the coupling, a split-off band counts by its Boltzmann factor at 300 K, or is left out if it's over 0.04 eV away and flat in some direction. A polaron's mass is the conductivity mass times the factor that Feynman's whole solution gives for the ellipsoid that best fits its band.", "With so narrow a calculated gap, ε∞ and a light band's mass can be far off, and the polarons' values with them."]}, "run_times": {"this_property": ["r²SCAN+rVV10 finite-difference Γ-point phonons with their ground state (6 atoms, 243 k-points): 4.0 min on 4 vCPUs (Intel Xeon 6975P-C).", "r²SCAN DFPT permittivity and Born charges with their ground state (6 atoms, 243 k-points, further k-points of its own for the field's response): 4.7 min on 4 vCPUs (Intel Xeon Platinum 8488C).", "r²SCAN+rVV10 single point with band energies, 3 runs (6 atoms, 144 k-points): from 21 s (bands at 105 k-points) to 27 s (bands at 169 k-points) on 4 vCPUs, summing to 71 s.", "Together these used 40 vCPU-minutes."]}}